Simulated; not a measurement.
{"formula": "NaLi3Th2Se6", "space_group": "C2/m", "property": "band gap", "method": {"name": "HSE06, without phonons or spin–orbit coupling, but for the values that name the coupling", "program": "dft", "known_error": "In our tests on 150 semiconductors to which it gave 1 to 4 eV, HSE06 missed the measured gap by 0.3 eV on average, and was up to about 1 eV too narrow in ionic ones."}, "notes": ["The change that spin–orbit coupling makes to the gap is from HSE06 made self-consistent with it.", "Coordinates of k are in the reciprocal axes of the conventional cell."], "values": {"band_gap_eV": 2.18, "gap_type": "indirect", "valence_top_at": "zone-boundary point k = (0.5, 0.5, 0)", "conduction_bottom_at": "zone-boundary point k = (1, 0, 0)", "least_direct_gap_eV": 2.35, "least_direct_gap_at": "zone-boundary point k = (1, 0, 0)", "band_gap_with_spin_orbit_eV": 2.17, "least_direct_gap_with_spin_orbit_eV": 2.34}, "structure": {"cell": {"a": 17.502, "b": 4.238, "c": 8.222, "beta": 101.76}, "sites": [["Na", "2a", 0, 0, 0], ["Li", "2c", 0, 0, 0.5], ["Li", "4i", 0.3407, 0, 0.1647], ["Th", "4i", 0.3442, 0, 0.6808], ["Se", "4i", 0.1681, 0, 0.5757], ["Se", "4i", 0.1748, 0, 0.0893], ["Se", "4i", 0.4954, 0, 0.2603]], "relaxed_in": "r²SCAN", "starting_structure": "a calculated one from the Alexandria database"}, "ground_state": {"method": "r²SCAN", "program": "dft", "energy_above_hull_meV_per_atom": 43, "band_gap_eV": 1.83, "band_gap_with_spin_orbit_eV": 1.82, "magnetic_order": "none"}, "run_times": {"this_property": ["HSE06 single point with band energies, 2 runs (12 atoms): 21 s (15 k-points, bands at 2 k-points) and 55 s (36 k-points, bands at 3 k-points) on 16 vCPUs (Intel Xeon).", "HSE06+SOC single point with band energies (12 atoms, 15 k-points, bands at 2 k-points): 2.3 min on 16 vCPUs (Intel Xeon).", "Together these used 57 vCPU-minutes."]}}